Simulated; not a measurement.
{"formula": "ScZr2Ru3", "space_group": "P4/mmm", "property": "orbital make-up of the electronic states", "method": {"name": "r²SCAN, with Löwdin's projections of the states", "program": "our DFT code", "known_error": "In our tests on 61 crystals, our DFT code and VASP agreed within 0.05 eV on a centre and 1 point on a share nine times in ten, but another choice of orbitals often changes a share by 10 to 60% of itself, and typically moves a centre by 0.1 eV, or by 0.3 for an early metal's d and 0.7 for a metal's p."}, "notes": ["Our DFT code projects the states on free atoms' orbitals, made orthogonal by Löwdin's method, and our own script averages over energy, so counts and shares are approximate.", "A shell's centre is the mean energy of the middle 80% of its filled states, over all its element's atoms, and its marks are the means around their 10% and 90% points. Its count includes its share of the bonds, so a formally empty shell has one too.", "Energies are from the Fermi level, and states are counted down to −12 eV, or −17 for Sc 3d and Zr 4d. A shell may have gaps between its marks, so its centre is a mean and needn't be a level. Weight in a distant band can pull a mark far out, and the centre too.", "Densities of states are of both spins, and are converged to about 5%, except beside narrow peaks and in dips. Those at the Fermi level are averaged over about 0.1 eV, so beside a steep edge they take in its tail.", "The rest of the states lies in shells that aren't named, such as most elements' outer s, or in no orbital, as between the atoms. Most metals' empty p shells aren't projected on, so their neighbours' counts and shares take in part of that weight.", "The d shell of Sc is wide enough to take in part of the neighbours' states, so its weight in the filled states and at the Fermi level can be too high."], "values": {"filled_shells": {"Sc 3d": {"electrons_per_atom": 1.8, "centre_eV": -1.96, "lower_mark_eV": -3.5, "upper_mark_eV": -0.5}, "Zr 4d": {"electrons_per_atom": 2.9, "centre_eV": -2.59, "lower_mark_eV": -4.0, "upper_mark_eV": -0.8}, "Ru 4d": {"electrons_per_atom": 7.4, "centre_eV": -2.21, "lower_mark_eV": -3.7, "upper_mark_eV": -1.0}}, "states_at_the_fermi_level_per_eV_per_atom": 0.3, "mean_states_per_eV_per_atom_in_ranges_from_the_fermi_level": {"−1.5 to 0 eV": 1.02, "−0.3 to 0 eV": 0.36, "0 to 0.3 eV": 0.26, "0 to 1.5 eV": 0.45}, "shares_at_the_fermi_level_percent": {"Ru 4d": 33, "Zr 4d": 24, "Sc 3d": 13, "the rest": 30}, "states_at_the_fermi_level_per_eV_per_atom_of_its_element": {"Sc 3d": 0.24, "Zr 4d": 0.22, "Ru 4d": 0.2}}, "structure": {"cell": {"a": 3.242, "c": 9.71}, "sites": [["Sc", "1a", 0, 0, 0], ["Zr", "2g", 0, 0, 0.3295], ["Ru", "1d", 0.5, 0.5, 0.5], ["Ru", "2h", 0.5, 0.5, 0.169]], "relaxed_in": "r²SCAN", "starting_structure": "a calculated one from the Open Quantum Materials Database"}, "ground_state": {"method": "r²SCAN", "program": "our DFT code", "energy_above_hull_meV_per_atom": 8, "magnetic_order": "none"}, "notes_on_the_results": {"notes": ["Within 1.5 eV of the Fermi level the density of states, per eV and atom and averaged over about 0.1 eV, is highest (2.01) at the lower end of that range. Within 1.5 eV of the Fermi level it is lowest (0.21) at +0.60 eV.", "The remaining notes are on the crystal's structure and ground state.", "The crystal lies 8 meV per atom above another structure of this formula, one from Alexandria in space group P-3m1."]}, "run_times": {"this_property": ["Our DFT code, r²SCAN single point with density of states (6 atoms, 484 k-points, 2,800-point k-mesh for the density of states): 31 s on 4 vCPUs (AMD EPYC)."]}}